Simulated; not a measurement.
{"formula": "Ti4Ni2Al5", "space_group": "P2/m", "property": "electric field gradients and quadrupole couplings", "method": {"name": "r²SCAN", "program": "our DFT code", "known_error": "In our tests on 74 crystals, 83 quadrupole couplings of various elements lay typically 10% from the measured ones, and within 25% four times in five, though small ones can be far off."}, "notes": ["The gradients are for atoms at rest. Vzz is the tensor's principal value of largest size. A coupling is the size of eQVzz/h, for the isotope's tabulated quadrupole moment Q (Stone, IAEA, INDC(NDS)-0833, 2021). A site's number counts its element's sites in the structure's order.", "The gradient at Ni is less sure than the known error says. In our repeats of gradients over 0.3 × 10²¹ V/m² that passed our other checks, our DFT code's and VASP's sizes differed by over a quarter at 17 of 48 sites of Ni and 12 of 44 of Ir, against 4% of all others."], "caution": "Some of these results are doubtful; see the notes after them.", "values": {"sites": {"Ti1": {"Vzz_1e21_V_per_m2": -2.56, "asymmetry": 0.74, "isotope": "49Ti", "quadrupole_coupling_size_MHz": 15.3, "highest_NQR_line_MHz": 3.08}, "Ti2": {"Vzz_1e21_V_per_m2": -3.32, "asymmetry": 0.85, "isotope": "49Ti", "quadrupole_coupling_size_MHz": 19.8, "highest_NQR_line_MHz": 3.92}, "Ni": {"Vzz_1e21_V_per_m2": 4.56, "asymmetry": 0.71, "isotope": "61Ni", "quadrupole_coupling_size_MHz": 17.9, "highest_NQR_line_MHz": 9.65}, "Al1": {"Vzz_1e21_V_per_m2": -3.33, "asymmetry": 0.27, "Vzz_axis": "at 57° to its shortest bond (to Al)", "isotope": "27Al", "quadrupole_coupling_size_MHz": 11.8, "highest_NQR_line_MHz": 3.49}, "Al2": {"Vzz_1e21_V_per_m2": -2.04, "asymmetry": 0.0, "Vzz_axis": "at 15° to its shortest bond (to Ni)", "isotope": "27Al", "quadrupole_coupling_size_MHz": 7.23, "highest_NQR_line_MHz": 2.17}, "Al3": {"Vzz_1e21_V_per_m2": -2.14, "asymmetry": 0.01, "Vzz_axis": "at 12° to its shortest bond (to Ni)", "isotope": "27Al", "quadrupole_coupling_size_MHz": 7.6, "highest_NQR_line_MHz": 2.28}}}, "structure": {"cell": {"a": 6.783, "b": 2.979, "c": 8.366, "beta": 94.41}, "sites": [["Ti", "2m", 0.2772, 0, 0.564], ["Ti", "2m", 0.3145, 0, 0.1412], ["Ni", "2n", 0.424, 0.5, 0.3642], ["Al", "1b", 0, 0.5, 0], ["Al", "2n", 0.0436, 0.5, 0.3283], ["Al", "2n", 0.3381, 0.5, 0.8558]], "relaxed_in": "r²SCAN", "starting_structure": "a calculated one from the Alexandria database"}, "ground_state": {"method": "r²SCAN", "program": "our DFT code", "energy_above_hull_meV_per_atom": 104, "magnetic_order": "none"}, "notes_on_the_results": {"notes": ["By Löwdin's projections, Al1's p orbital along the axis of Vzz holds 0.93 electrons, and the two across it 0.71 each on average; Al2's p orbital along the axis of Vzz holds 0.94 electrons, and the two across it 0.77 each on average; Al3's p orbital along the axis of Vzz holds 0.92 electrons, and the two across it 0.77 each on average. These counts move charge from anions to cations, so they compare only between sites with like neighbours, and to about 0.03 electron. In our tests such counts followed large changes of a gradient, but not always those of about 10%.", "At Ti1, Ti2 and Ni, a coarser mesh of k-points may change the gradient by up to a quarter, or by 0.04 × 10²¹ V/m² where it is small.", "Where the asymmetry is near 1, Vzz's sign and axis say little."]}, "run_times": {"this_property": ["Our DFT code, r²SCAN single point with electric field gradients, 2 runs (11 atoms): 11 s (540 k-points) and 13 s (1,056 k-points) on 16 vCPUs (AMD EPYC).", "Our DFT code, r²SCAN single point (11 atoms, 540 k-points): 13 s on 16 vCPUs (AMD EPYC).", "Together these used 9.9 vCPU-minutes."]}}